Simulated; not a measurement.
{"formula": "Bi2MgO6", "space_group": "P4_2/mnm", "property": "electronic permittivity and Born charges", "method": {"name": "HSE06 perturbation theory, with the ions held, on the structure from r²SCAN", "program": "dft", "known_error": "In our tests of HSE06 on 19 crystals without moments, the electronic permittivity was typically 2% from the measured one, and at worst 35% too low."}, "notes": ["The structure's stability wasn't tested in HSE06.", "The remaining notes are on the crystal's structure and ground state.", "The ground state's two gaps alone don't show whether spin–orbit coupling has inverted the bands."], "caution": "Some of these results are doubtful; see the notes after them.", "structure": {"cell": {"a": 4.843, "c": 9.762}, "sites": [["Bi", "4e", 0, 0, 0.333], ["Mg", "2a", 0, 0, 0], ["O", "4f", 0.3035, 0.3035, 0], ["O", "8j", 0.3075, 0.3075, 0.3344]], "relaxed_in": "r²SCAN", "starting_structure": "a calculated one from the Materials Project"}, "values": {"electronic_permittivity": null, "refractive_index": null, "principal_refractive_indices": null, "birefringence": null, "reflectance_below_the_gap": null, "electronic_polarisability_Å3_per_formula_unit": null, "electronic_permittivity_tensor": null, "born_charges_e": null}, "ground_state": {"method": "r²SCAN", "program": "dft", "energy_above_hull_meV_per_atom": 14, "magnetic_order": "none"}, "notes_on_the_results": {"notes": ["The numbers that follow are only as calculated, and are too unsure to count as results. The response to a field didn't converge with the k-points of our usual mesh, and no finer one was run.", "Electronic permittivity ε∞, with the ions held: 5.01 in the plane of a and b and 5.41 along c, with a mean of 5.14. Well below the gap and above the vibrations, the mean gives a refractive index of 2.268, and the birefringence is 0.087, with the higher index for a field along c.", "Born charges in e, as means over directions: Bi +5.30 (principal values +4.46, +5.59 and +5.86), Mg +2.28 (principal values +1.87, +2.43 and +2.55), O1 −1.99 (principal values −2.77, −1.85 and −1.34), O2 −2.23 (principal values −3.49, −1.87 and −1.33).", "Where the gap without exact exchange is narrow or closed, as it is here, HSE06's electronic permittivity can be far off.", "Spin–orbit coupling may invert the bands, and these values, which leave it out, could then be far off.", "The remaining notes are on the crystal's structure and ground state.", "In r²SCAN, a gap as narrow as this crystal's is often half the real one, or less."]}, "run_times": {"this_property": ["HSE06 single point (18 atoms, 75 k-points): 54 s on 16 vCPUs (AMD EPYC).", "HSE06 DFPT permittivity and Born charges with their ground state (18 atoms, 75 k-points): 9.0 min on 16 vCPUs (AMD EPYC).", "Together these used 2.6 vCPU-hours."]}}